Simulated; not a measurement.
{"material": "HfO2 with Al on 12.5% of the cation sites, Ce on 6.25% of the cation sites and compensating vacancies on 3.12% of the O sites, stress-free", "series": ["Fluorite oxides with 4 Al on cation sites, 2 Ce on cation sites and 2 anion vacancies, in a cell of 32 formula units, stress-free: the host changes", "HfO2 with 4 Al on cation sites, 2 X on cation sites and 2 anion vacancies, in a cell of 32 formula units, stress-free: the element X changes", "HfO2 with 2n Al on cation sites, n Ce on cation sites and n anion vacancies, in a cell of 32 formula units, stress-free: the number n changes", "HfO2 with 4 X on cation sites, 2 Ce on cation sites and 2 anion vacancies, in a cell of 32 formula units, stress-free: the element X changes"], "method": "Plane-wave PAW DFT in our DFT code, with static nuclei, in a neutral periodic cell of 32 formula units, Hf26Al4Ce2O62. Structures were searched with the learned potential PET-MAD, which also proposed the steps, and relaxed on r²SCAN+rVV10's forces at the k-point (¼, ¼, ¼). Values in r²SCAN, PBEsol and LDA are each relaxed again in that functional, on its own lattice, and HSE06's are single points on the r²SCAN+rVV10 structures. Energies, gaps and charges are taken on four k-points that include Γ, after a search for lower electronic states, which also tries spin in the main method, and in the others if the gap is narrow. A gap is between the last filled and the first empty level there, a defect's included. The smooth cutoff is centred at 570 eV, or 510 eV in HSE06. The cell's edges are free and its angles held, but for the monoclinic phase's own. The polar phase's long axis is a, its polar and spacer layers alternate along b, and its polar axis is c. Space groups are those of the pure oxides. Each phase was tested for a plateau by relaxing its atoms further, towards 0.001 eV/Å, and then its cell if they moved, and any fall of over 0.5 meV per formula unit was kept. The cations are in one fixed quasi-random arrangement. Coordinations are Hoppe's effective ones, with their weighted bond lengths. PET-MAD tried each compensating vacancy or guest anion on each site in turn, separately in each stress-free phase. With several such vacancies that reaches only a few of their arrangements, so a phase's lowest one may lie several to tens of meV per formula unit under the one that is given. The search for the tetragonal phase leans against forms in which Hf and Zr lose their eighth bond, and of two searches for a sevenfold phase, one that keeps it whole is preferred to one that half collapses. Two cells' levels are lined up by the mean electrostatic potential at their O atoms. There is no vibrational, surface or interface energy.", "known_errors": ["The checks against measurements give mean differences, for r²SCAN+rVV10 unless another method is named. Our marks were set beforehand. A value's is in brackets, and changes between compositions or stresses have to be within 50% of their size, with 80% going the right way.", "The polar phase's lattice constants, against measured ones of HfO2 with Ce, Y or Zr and of ZrO2: 0.6% off on 16 values (mark 1%). This met our marks.", "The HSE06 gap, against a film of Hf0.5Zr0.5O2: 6% too high on 1 value (mark 10%). This met our marks.", "The tetragonal phase's energy over the monoclinic's at 0 K, against the heats of that change in hot HfO2 and ZrO2: 28% too high on 2 values (mark 30%); the change is 98% off. This missed our marks.", "Whether the dopants with which one lab found a high remanent polarisation (Y, La, Sr, Ba, Nd, Sm and Er) favour polar over monoclinic HfO2, at 6.25%, more than those with a low one (Al, Ga, In, Mg, Co and Ni): 42 of 42 pairs go the right way. This met our marks. The order within either group wasn't tested.", "Which way HfO2's phases move with more Y, Sr, Ba, Mg or Ce, against experiment: 5 of 6 go the right way. This met our marks. The wrong one is Mg's.", "Other dopants weren't checked, nor the effects of vacancies or strain.", "VASP's r²SCAN+rVV10 differs by 6% on 23 energies (of 36 meV per formula unit on average).", "In undoped crystals, on 33 energies (of 47 meV per formula unit on average), the differences from the RPA are 6% for r²SCAN+rVV10, 33% for r²SCAN, 13% for PBEsol, 35% for LDA and 50% for HSE06.", "A doped cell's stress-free phases are searched twice, the second time harder. So a lower form may remain.", "Another quasi-random arrangement of the dopants changed 84 energies between phases by 24% on average, and 28 meV per formula unit at most."], "doubts": ["Some of these results are doubtful; see the notes after them."], "energy_over_the_polar_phase_meV_per_formula_unit": {"monoclinic (P2₁/c)": {"r²SCAN+rVV10": -44.8, "r²SCAN": -59.7, "PBEsol": -53.8, "LDA": -42.8, "HSE06": -68.4, "methods_agree_on_the_sign": "yes"}, "antipolar orthorhombic (Pbca)": {"r²SCAN+rVV10": -12.0, "r²SCAN": -5.6, "PBEsol": -9.7, "LDA": -18.2, "HSE06": -1.0, "methods_agree_on_the_sign": "too close to tell"}, "tetragonal (P4₂/nmc)": {"r²SCAN+rVV10": -41.5, "r²SCAN": -45.8, "PBEsol": -40.0, "LDA": -41.6, "HSE06": -55.3, "methods_agree_on_the_sign": "yes"}, "non-polar orthorhombic (Pbcn)": {"r²SCAN+rVV10": 47.5, "r²SCAN": 13.6, "PBEsol": 45.1, "HSE06": -4.0, "methods_agree_on_the_sign": "no among these, but there is no value in LDA"}}, "lowest_of_these": {"r²SCAN+rVV10": "monoclinic", "r²SCAN": "monoclinic", "PBEsol": "monoclinic", "LDA": "monoclinic or tetragonal (within 2 meV)", "HSE06": "monoclinic"}, "r²SCAN+rVV10_over_the_polar_phase_in_two_other_quasi_random_arrangements_searched_once_meV_per_formula_unit": [{"monoclinic": -18.4, "antipolar": -18.8, "tetragonal": -30.9}, {"monoclinic": -15.1, "antipolar": 15.1, "tetragonal": -17.3, "Pbcn": 61.2}], "changes": {"from": "HfO2, stress-free", "the monoclinic (P2₁/c) phase's energy over the polar phase's, in meV per formula unit": {"r²SCAN+rVV10": -0.6, "r²SCAN": 2.0, "PBEsol": 7.0, "LDA": 6.8, "HSE06": 0.9, "methods_agree_on_the_sign": "too close to tell"}, "the antipolar orthorhombic (Pbca) phase's energy over the polar phase's, in meV per formula unit": {"r²SCAN+rVV10": 7.8, "r²SCAN": 10.4, "PBEsol": 7.0, "LDA": 0.4, "HSE06": 12.4, "methods_agree_on_the_sign": "too close to tell"}, "the tetragonal (P4₂/nmc) phase's energy over the polar phase's, in meV per formula unit": {"r²SCAN+rVV10": -122.8, "r²SCAN": -128.5, "PBEsol": -115.3, "LDA": -109.9, "HSE06": -132.5, "methods_agree_on_the_sign": "yes"}, "the non-polar orthorhombic (Pbcn) phase's energy over the polar phase's, in meV per formula unit": {"r²SCAN+rVV10": -18.4, "r²SCAN": -6.8, "PBEsol": -17.5, "HSE06": 0.1, "methods_agree_on_the_sign": "too close to tell among these, but there is no value in LDA"}, "the polar phase's gap, in eV": {"r²SCAN+rVV10": -3.16, "r²SCAN": -3.16, "PBEsol": -2.76, "LDA": -2.73, "HSE06": -2.8, "methods_agree_on_the_sign": "yes"}, "the polar phase's last filled and first empty levels, in eV": {"HSE06": [0.08, -2.72]}}, "phases": {"polar orthorhombic (Pca2₁)": {"search": "PET-MAD relaxed 347 starts, of which 149 kept this phase, and r²SCAN+rVV10 refined 13.", "r²SCAN+rVV10": {"a_b_c_A": [5.236, 4.974, 5.051], "volume_per_cation_site_A3": 32.89, "by_element": {"Al": {"coordination": 5.2, "bond_A": 1.915, "bader_charge_e": 2.59}, "Hf": {"coordination": 6.5, "bond_A": 2.118, "bader_charge_e": 2.72}, "Ce": {"coordination": 6.6, "bond_A": 2.271, "bader_charge_e": 2.39}, "O": {"coordination": 3.2, "bond_A": 2.092, "bader_charge_e": -1.39}}, "mean_anion_shifts_from_fluorite_A": {"tetragonal_along_a": 0.355, "polar_along_c": 0.223, "antipolar_along_c": 0.271}, "rms_shift_from_the_pure_phase_A": 0.22}, "r²SCAN": {"a_b_c_A": [5.256, 4.988, 5.069]}, "PBEsol": {"a_b_c_A": [5.233, 4.978, 5.049]}, "LDA": {"a_b_c_A": [5.181, 4.937, 5.004]}, "gap_eV": {"r²SCAN+rVV10": 1.82, "r²SCAN": 1.82, "PBEsol": 1.62, "LDA": 1.64, "HSE06": 3.34}, "lowest_sites_found": [{"what": "anion vacancy", "bonded_sites": ["Al", "Ce", "Hf"], "nearest_dopant_A": 2.0, "nearest_vacancy_A": 3.1}, {"what": "anion vacancy", "bonded_sites": ["Al", "Al", "Hf", "Hf"], "nearest_dopant_A": 2.1, "nearest_vacancy_A": 3.1}]}, "monoclinic (P2₁/c)": {"search": "PET-MAD relaxed 171 starts, of which 165 kept this phase, and r²SCAN+rVV10 refined 8.", "r²SCAN+rVV10": {"a_b_c_A": [5.279, 5.083, 5.125], "angles_deg": [90.0, 90.0, 99.0], "volume_per_cation_site_A3": 33.96, "by_element": {"Al": {"coordination": 5.1, "bond_A": 1.893, "bader_charge_e": 2.59}, "Hf": {"coordination": 6.5, "bond_A": 2.113, "bader_charge_e": 2.71}, "Ce": {"coordination": 6.3, "bond_A": 2.268, "bader_charge_e": 2.39}, "O": {"coordination": 3.2, "bond_A": 2.086, "bader_charge_e": -1.38}}}, "r²SCAN": {"a_b_c_A": [5.302, 5.1, 5.13], "angles_deg": [90.0, 90.0, 99.1]}, "PBEsol": {"a_b_c_A": [5.28, 5.085, 5.125], "angles_deg": [90.0, 90.0, 99.2]}, "LDA": {"a_b_c_A": [5.227, 5.039, 5.087], "angles_deg": [90.0, 90.0, 99.1]}, "gap_eV": {"r²SCAN+rVV10": 2.04, "r²SCAN": 2.02, "PBEsol": 1.77, "LDA": 1.81, "HSE06": 3.58}, "last_filled_and_first_empty_levels'_shifts_from_the_polar_phase_eV": {"HSE06": [-0.02, 0.21]}, "lowest_sites_found": [{"what": "anion vacancy", "bonded_sites": ["Al", "Ce", "Hf"], "nearest_dopant_A": 2.1, "nearest_vacancy_A": 2.9}, {"what": "anion vacancy", "bonded_sites": ["Al", "Al", "Hf", "Hf"], "nearest_dopant_A": 2.1, "nearest_vacancy_A": 2.9}]}, "antipolar orthorhombic (Pbca)": {"search": "PET-MAD relaxed 219 starts, of which 177 kept this phase, and r²SCAN+rVV10 refined 14.", "r²SCAN+rVV10": {"a_b_c_A": [5.149, 5.002, 5.04], "volume_per_cation_site_A3": 32.45, "by_element": {"Al": {"coordination": 5.0, "bond_A": 1.891, "bader_charge_e": 2.59}, "Hf": {"coordination": 6.7, "bond_A": 2.128, "bader_charge_e": 2.72}, "Ce": {"coordination": 6.8, "bond_A": 2.305, "bader_charge_e": 2.39}, "O": {"coordination": 3.3, "bond_A": 2.099, "bader_charge_e": -1.39}}}, "r²SCAN": {"a_b_c_A": [5.163, 5.015, 5.055]}, "PBEsol": {"a_b_c_A": [5.149, 5.002, 5.04]}, "LDA": {"a_b_c_A": [5.1, 4.962, 4.995]}, "gap_eV": {"r²SCAN+rVV10": 1.86, "r²SCAN": 1.87, "PBEsol": 1.64, "LDA": 1.63, "HSE06": 3.39}, "last_filled_and_first_empty_levels'_shifts_from_the_polar_phase_eV": {"HSE06": [-0.03, 0.01]}, "lowest_sites_found": [{"what": "anion vacancy", "bonded_sites": ["Al", "Ce", "Hf"], "nearest_dopant_A": 2.0, "nearest_vacancy_A": 3.1}, {"what": "anion vacancy", "bonded_sites": ["Al", "Al", "Hf", "Hf"], "nearest_dopant_A": 2.2, "nearest_vacancy_A": 3.1}]}, "tetragonal (P4₂/nmc)": {"search": "PET-MAD relaxed 171 starts, of which 163 kept this phase, and r²SCAN+rVV10 refined 17.", "r²SCAN+rVV10": {"a_b_c_A": [5.19, 5.048, 5.065], "volume_per_cation_site_A3": 33.17, "by_element": {"Al": {"coordination": 4.4, "bond_A": 1.824, "bader_charge_e": 2.58}, "Hf": {"coordination": 6.5, "bond_A": 2.126, "bader_charge_e": 2.73}, "Ce": {"coordination": 7.1, "bond_A": 2.292, "bader_charge_e": 2.42}, "O": {"coordination": 3.1, "bond_A": 2.083, "bader_charge_e": -1.39}}, "rms_shift_from_the_pure_phase_A": 0.39, "share_of_Hf_and_Zr_with_eight_bonds_of_those_that_vacancies_allow": 0.41}, "r²SCAN": {"a_b_c_A": [5.215, 5.064, 5.076]}, "PBEsol": {"a_b_c_A": [5.185, 5.048, 5.065]}, "LDA": {"a_b_c_A": [5.129, 5.004, 5.024]}, "gap_eV": {"r²SCAN+rVV10": 2.23, "r²SCAN": 2.2, "PBEsol": 1.96, "LDA": 1.99, "HSE06": 3.75}, "last_filled_and_first_empty_levels'_shifts_from_the_polar_phase_eV": {"HSE06": [-0.05, 0.36]}, "lowest_sites_found": [{"what": "anion vacancy", "bonded_sites": ["Al", "Al", "Hf", "Hf"], "nearest_dopant_A": 2.1, "nearest_vacancy_A": 7.3}, {"what": "anion vacancy", "bonded_sites": ["Al", "Hf", "Hf", "Hf"], "nearest_dopant_A": 2.1, "nearest_vacancy_A": 7.3}]}, "non-polar orthorhombic (Pbcn)": {"search": "PET-MAD relaxed 267 starts, of which 175 kept this phase, and r²SCAN+rVV10 refined 11.", "r²SCAN+rVV10": {"a_b_c_A": [5.575, 4.913, 5.165], "volume_per_cation_site_A3": 35.37, "by_element": {"Al": {"coordination": 5.0, "bond_A": 1.89, "bader_charge_e": 2.59}, "Hf": {"coordination": 5.7, "bond_A": 2.074, "bader_charge_e": 2.73}, "Ce": {"coordination": 6.2, "bond_A": 2.269, "bader_charge_e": 2.42}, "O": {"coordination": 2.8, "bond_A": 2.054, "bader_charge_e": -1.39}}}, "r²SCAN": {"a_b_c_A": [5.65, 4.905, 5.19]}, "PBEsol": {"a_b_c_A": [5.584, 4.913, 5.166]}, "gap_eV": {"r²SCAN+rVV10": 2.0, "r²SCAN": 1.9, "PBEsol": 1.78, "HSE06": 3.61}, "last_filled_and_first_empty_levels'_shifts_from_the_polar_phase_eV": {"HSE06": [-0.04, 0.23]}, "lowest_sites_found": [{"what": "anion vacancy", "bonded_sites": ["Al", "Al", "Hf"], "nearest_dopant_A": 2.0, "nearest_vacancy_A": 5.9}, {"what": "anion vacancy", "bonded_sites": ["Al", "Hf", "Hf"], "nearest_dopant_A": 2.1, "nearest_vacancy_A": 5.9}]}}, "r²SCAN+rVV10_structure_of_the_polar_phase": {"cell_A": [[10.473, 0.0, 0.0], [0.0, 9.948, 0.0], [0.0, 0.0, 10.101]], "fractional_positions": {"Al": "0.0321 0.9972 0.0165; 0.4918 0.5072 0.5349; 0.4595 0.7560 0.7622; 0.7679 0.4990 0.2389", "Hf": "0.0173 0.0094 0.4936; 0.9828 0.2318 0.2349; 0.9789 0.2341 0.7463; 0.0129 0.5059 0.9966; 0.0100 0.5028 0.5046; 0.9858 0.7390 0.2469; 0.9841 0.7462 0.7539; 0.2387 0.0089 0.2519; 0.2242 0.0086 0.7564; 0.2636 0.2392 0.0001; 0.2661 0.2389 0.5072; 0.2301 0.5099 0.7504; 0.2633 0.7438 0.0001; 0.2699 0.7411 0.5089; 0.5113 0.0087 0.9964; 0.5104 0.9976 0.5084; 0.4805 0.2424 0.7494; 0.5161 0.5246 0.9750; 0.4862 0.7440 0.2520; 0.7367 0.0003 0.2382; 0.7254 0.0065 0.7464; 0.7675 0.2433 0.9882; 0.7654 0.2429 0.4858; 0.7273 0.5134 0.7338; 0.7742 0.7500 0.9966; 0.7725 0.7417 0.5010", "Ce": "0.2412 0.5075 0.2566; 0.5062 0.2578 0.2679", "O": "0.1377 0.1387 0.1235; 0.1181 0.1476 0.3719; 0.1300 0.1451 0.6258; 0.0998 0.1353 0.8792; 0.0705 0.4006 0.1700; 0.1802 0.4101 0.4477; 0.0601 0.4107 0.6829; 0.1841 0.4099 0.9307; 0.1299 0.6495 0.1225; 0.1125 0.6461 0.3816; 0.1319 0.6459 0.6273; 0.1120 0.6444 0.8758; 0.0696 0.9099 0.1811; 0.1851 0.9106 0.4341; 0.0621 0.9115 0.6756; 0.1767 0.9113 0.9368; 0.3832 0.0949 0.1256; 0.3697 0.1118 0.3797; 0.3797 0.1000 0.6283; 0.3582 0.1113 0.8745; 0.3332 0.3379 0.1732; 0.4324 0.3520 0.4558; 0.3097 0.3363 0.6896; 0.4363 0.3461 0.9348; 0.3968 0.6116 0.1170; 0.3996 0.6028 0.3861; 0.3874 0.6114 0.6333; 0.3602 0.6135 0.8720; 0.3208 0.8328 0.1843; 0.4225 0.8454 0.4201; 0.3126 0.8394 0.6853; 0.4266 0.8460 0.9206; 0.6422 0.1428 0.1223; 0.6246 0.1159 0.3809; 0.6282 0.1426 0.6227; 0.6054 0.1440 0.8737; 0.6730 0.3848 0.3591; 0.5577 0.4134 0.6812; 0.6797 0.4157 0.9200; 0.6358 0.5941 0.1505; 0.6397 0.6043 0.5550; 0.6017 0.6556 0.8436; 0.5745 0.8951 0.1577; 0.6634 0.8678 0.3964; 0.5601 0.8866 0.6729; 0.6818 0.9106 0.9240; 0.8941 0.0966 0.1008; 0.8662 0.1017 0.3587; 0.8787 0.1055 0.6082; 0.8456 0.1211 0.8509; 0.8225 0.3445 0.1611; 0.9301 0.3391 0.4168; 0.8112 0.3492 0.6559; 0.9289 0.3456 0.9152; 0.8866 0.6012 0.1226; 0.8520 0.6000 0.3666; 0.8860 0.6105 0.6254; 0.8587 0.6127 0.8705; 0.8203 0.8330 0.1746; 0.9316 0.8414 0.4235; 0.8134 0.8400 0.6755; 0.9341 0.8535 0.9339"}}, "notes_on_the_results": {"doubts": ["The cell that is listed as tetragonal is so only on average. It has distorted with the cell's own period, and only 41% of the Hf and Zr that could have eight bonds keep them. An undistorted tetragonal phase would lie higher.", "In LDA, the Pbcn phase relaxed to a structure nearer to the tetragonal phase. It ended 0.43 Å rms from the pure tetragonal phase, with 6 atoms over 0.7 Å from its sites, and 18% of the way to the polar phase."]}, "run_times": ["one phase's search with PET-MAD, and its r²SCAN+rVV10 relaxations in our DFT code, 20 runs (94 atoms): 872 to 6,676 s each on 8 vCPUs (AMD EPYC, Intel Xeon).", "tighter r²SCAN+rVV10 relaxations of the phases in our DFT code, 14 runs (94 atoms): 55 to 412 s each on 8 vCPUs (AMD EPYC, Intel Xeon).", "r²SCAN+rVV10 single points in our DFT code, with a search for lower electronic states and Bader charges (94 atoms): 2,297 s on 8 vCPUs (AMD EPYC).", "the phases, bands and saddle relaxed again in r²SCAN, in our DFT code, with steps from PET-MAD (94 atoms): 1,560 s on 8 vCPUs (Intel Xeon).", "tighter r²SCAN relaxations of the phases in our DFT code (94 atoms): 304 s on 8 vCPUs (Intel Xeon).", "r²SCAN single points in our DFT code, with a search for lower electronic states (94 atoms): 1,388 s on 8 vCPUs (Intel Xeon).", "the phases, bands and saddle relaxed again in PBEsol, in our DFT code, with steps from PET-MAD (94 atoms): 1,532 s on 8 vCPUs (AMD EPYC).", "tighter PBEsol relaxations of the phases in our DFT code (94 atoms): 221 s on 8 vCPUs (Intel Xeon).", "PBEsol single points in our DFT code, with a search for lower electronic states (94 atoms): 596 s on 8 vCPUs (Intel Xeon).", "the phases, bands and saddle relaxed again in LDA, in our DFT code, with steps from PET-MAD (94 atoms): 1,299 s on 8 vCPUs (Intel Xeon).", "tighter LDA relaxations of the phases in our DFT code (94 atoms): 294 s on 8 vCPUs (Intel Xeon).", "LDA single points in our DFT code, with a search for lower electronic states (94 atoms): 308 s on 8 vCPUs (AMD EPYC).", "HSE06 single points in our DFT code, with a search for lower electronic states (94 atoms): 4,411 s on 16 vCPUs (AMD EPYC).", "r²SCAN+rVV10 single points in our DFT code, with a search for lower electronic states, 2 runs (94 atoms): 386 to 463 s each on 8 vCPUs (AMD EPYC, Intel Xeon).", "HSE06 single points in our DFT code, with a search for lower electronic states, 3 runs (94 atoms): 18 to 135 s each on one H100."]}